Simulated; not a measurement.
{"formula": "La4NiIn12", "space_group": "Im-3m", "property": "electric field gradients and quadrupole couplings", "method": {"name": "r²SCAN", "program": "dft", "known_error": "In our tests on 74 crystals, 83 quadrupole couplings of various elements lay typically 10% from the measured ones, and within 25% four times in five, though small ones can be far off."}, "notes": ["Spin–orbit coupling is left out, which can move the gradients at and beside In. In our tests it moved some heavy elements' by next to nothing, and Bi's in Bi₂Se₃ by over half."], "caution": "Some of these results are doubtful; see the notes after them.", "values": {"sites": null}, "structure": {"cell": {"a": 9.552}, "sites": [["La", "8c", 0.25, 0.25, 0.25], ["Ni", "2a", 0, 0, 0], ["In", "12d", 0.25, 0, 0.5], ["In", "12e", 0.2767, 0, 0]], "relaxed_in": "r²SCAN", "starting_structure": "a calculated one from the Alexandria database"}, "ground_state": {"method": "r²SCAN", "program": "dft", "energy_above_hull_meV_per_atom": 1, "magnetic_order": "none"}, "notes_on_the_results": {"notes": ["The gradients are for atoms at rest. Vzz is the tensor's principal value of largest size, in 10²¹ V/m², and η its asymmetry. C_Q is the size of eQVzz/h, for ¹¹⁵In, which has spin 9/2 and Q = +772 mb (Stone, IAEA, INDC(NDS)-0833, 2021). A site's number counts its element's sites in the structure's order. None is given as a value, since a gradient at In didn't settle.", "At In1, Vzz = +11.3 along ⟨100⟩ and η = 0, so ¹¹⁵In has C_Q = 210 MHz and its highest NQR line at 35.0 MHz.", "The gradient at In2 didn't settle, since its Vzz of about −0.25 changes by 0.09 on a coarser mesh of k-points.", "By Löwdin's projections, In1's p orbital along the axis of Vzz holds 0.55 electrons, and the two across it 0.70 each on average. These counts move charge from anions to cations, so they compare only between sites with like neighbours, and to about 0.03 electron. In our tests an imbalance of under 0.2 electron followed the gradient poorly.", "Vzz at other sites: La +5.31, Ni 0 by symmetry.", "At another element's site that isn't called unsure, a coarser mesh of k-points may change the gradient by up to a quarter, or by 0.04 × 10²¹ V/m² where it is small."]}, "run_times": {"this_property": ["r²SCAN single point with electric field gradients (17 atoms, 8×8×8 k-mesh): 18 s on 16 vCPUs (AMD EPYC).", "r²SCAN single point with electric field gradients (17 atoms, 6×6×6 k-mesh): 26 s on 4 vCPUs (AMD EPYC).", "r²SCAN single point (17 atoms, 8×8×8 k-mesh): 23 s on 16 vCPUs (AMD EPYC).", "Together these used 13 vCPU-minutes."]}}